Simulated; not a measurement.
{"material": "SrPt5", "space_group": "P6/mmm (191)", "method": "Plane-wave PAW DFT in our DFT code, on a perfect, fully ordered crystal, which may really be disordered, or stable only at another pressure or temperature. The main method, r²SCAN, relaxed it at 0 K within its space group, and searched its primitive cell for a lower electronic or magnetic state. Its Fermi surface is in r²SCAN, PBEsol, LAK (the meta-GGA of Lebeda, Aschebrock and Kümmel), HSE06 and r²SCAN with spin–orbit coupling, all from that structure and any moments, with no further search. Spin–orbit coupling is left out unless it's named. The interpolated bands were cut into sheets at a row of energies, for a thermal mean at 295 K, and Chambers's formula was summed over the electrons' semiclassical orbits on them, without magnetic breakdown. Except in any section on phonons, the scattering isn't calculated. Every state is assumed to have either the same mean free path λ or the same relaxation time, whose size then cancels from the weak-field Hall coefficient. In r²SCAN, PBEsol, LAK, HSE06 and r²SCAN with spin–orbit coupling the sheets are the program's coarser ones, since the run with the usual ones failed. The Hall tensors for assumed scattering in r²SCAN, PBEsol, LAK, HSE06 and r²SCAN with spin–orbit coupling, at 295 K, and any bands' parts of them, come instead from further runs, in which our own code summed the weak-field limit of Chambers's formula over the sheets' triangles, with no orbits. Those sheets were cut at the usual accuracy, though in LAK and HSE06 without the program's optional refinement.", "definitions": "The Hall tensor R is that of E = (R B) × J, and is negative for electrons. Its mean is a third of its trace. The Hall density is 1/|eR|, from that mean, and counts the carriers only for a single round pocket. ρλ is the resistivity times an equal path, and its mean is that of the mean conductivity. The Hall mobility is the size of the mean R over the mean resistivity, so in an anisotropic metal it mixes directions. It's left out where the anisotropy is extreme, or puts it above the mobility for every choice of axes. The ballistic conductance is per area of the named plane. x lies along a, y in the plane of a and b, and z at right angles to both.", "tests": "Our tests, as shares of a Hall tensor's largest component (or of 0.5e-10 m³/C, if that is more), for assumed scattering: in the main method, finer meshes and sheets moved about 4,000 metals' tensors at 0 K by a median 0.3%, about one in 100 by over 10%, and the worst by 56%. Our own sum over the triangles stands in for the orbits where the usual sheets failed, where ρλ differs over tenfold between directions, or where the tensors at 0 and 295 K lie very far apart. In PBEsol, VASP with BoltzTraP2 repeated 131 cells of up to 8 atoms within a median 2.5% for equal paths and 5% for equal times, though a tenth were over about 20% off, and the worst 73%. The finer settings moved the mean transverse magnetoresistance at 100 T nm by a median 0.3% of itself and up to 20%, where it's over 0.001%. HSE06's k-mesh is twice as coarse as the others', and neither it nor the phonons' meshes were tested.", "lab_check": "Our Hall coefficients missed their lab check, which was fixed beforehand for equal paths. In 15 nonmagnetic compounds at room temperature, two of them silicides and none an aluminide, the main method's differed from the measured ones by a median 59%, with one sign wrong, and 5 of 14 elements' signs were wrong too. For equal times the compounds' differed by 57%, with no sign wrong. With the phonons' own scattering they differed by 39%, with no sign wrong, in the 14 that gave a value. Most of the measurements are of films or were read off figures, and three doubtful ones were left out. Other studies of three of our worst misses, which we looked for only afterwards, differ from those used by up to tenfold and lie nearer to ours, so these figures may overstate our errors up to twofold.", "series": ["Crystals in P6/mmm with 2+3 Pt and 1 X in the primitive cell: Hall coefficients", "Crystals in P6/mmm with 1 Sr and 2+3 X in the primitive cell: Hall coefficients"], "doubts": ["Some of these results are doubtful; see the notes after them."], "with_the_phonons'_scattering": "Its phonons weren't calculated, so its stability is unchecked too.", "Hall_coefficient_at_295_K_for_assumed_scattering_1e-10_m3_C": {"r²SCAN": {"equal_mean_free_paths": {"field along a": -2.32, "field along c": -0.059, "mean": -1.56}, "equal_relaxation_times": {"field along a": 0.537, "field along c": 2.38, "mean": 1.15}}, "PBEsol": {"equal_mean_free_paths": {"field along a": -2.29, "field along c": -0.222, "mean": -1.6}, "equal_relaxation_times": {"field along a": 0.467, "field along c": 2.29, "mean": 1.07}}, "LAK": {"equal_mean_free_paths": {"field along a": -2.32, "field along c": 0.037, "mean": -1.53}, "equal_relaxation_times": {"field along a": 0.653, "field along c": 2.59, "mean": 1.3}}, "HSE06": {"equal_mean_free_paths": {"field along a": -2.57, "field along c": -0.223, "mean": -1.79}, "equal_relaxation_times": {"field along a": 0.145, "field along c": 1.72, "mean": 0.669}}, "r²SCAN with spin–orbit coupling": {"equal_mean_free_paths": {"field along a": -0.756, "field along c": 0.368, "mean": -0.381}, "equal_relaxation_times": {"field along a": 1.17, "field along c": 1.93, "mean": 1.42}}}, "its_mean_for_equal_paths": {"sign": "All 5 methods with a value have it negative, though they share that assumption.", "range_across_methods_1e-10_m3_C": 1.41, "as_percent_of_their_mean_size": 100.0, "equal_times_give_the_opposite_sign_in": ["r²SCAN", "PBEsol", "LAK", "HSE06", "r²SCAN with spin–orbit coupling"]}, "by_band_in_r²SCAN_for_equal_paths": {"about": "The bands near the Fermi level, upwards in energy, but for those with next to no part. Two that a screw axis sticks together on a face of the zone count as one.", "bands": [{"percent_of_the_conductivity": 4.2, "part_of_the_mean_Hall_coefficient_1e-10_m3_C": 0.449}, {"percent_of_the_conductivity": 11.6, "part_of_the_mean_Hall_coefficient_1e-10_m3_C": 1.09}, {"percent_of_the_conductivity": 24.0, "part_of_the_mean_Hall_coefficient_1e-10_m3_C": 1.9}, {"percent_of_the_conductivity": 60.2, "part_of_the_mean_Hall_coefficient_1e-10_m3_C": -4.97}, {"percent_of_the_conductivity": 0.1, "part_of_the_mean_Hall_coefficient_1e-10_m3_C": -0.026}]}, "magnetoresistance": {"about": "The rise of the resistivity in a field, in % and to no finer than 0.001, for equal paths. It depends only on the field times the path. A mean is over fields and currents along x, y and z. These values have no lab check.", "transverse_mean": {"r²SCAN": {"100 T nm": 2.5, "1000 T nm": 51.0}, "PBEsol": {"100 T nm": 2.5, "1000 T nm": 52.0}, "LAK": {"100 T nm": 2.5, "1000 T nm": 51.0}, "HSE06": {"100 T nm": 2.5, "1000 T nm": 50.0}, "r²SCAN with spin–orbit coupling": {"100 T nm": 1.7, "1000 T nm": 48.0}}, "longitudinal_mean": {"r²SCAN": {"100 T nm": 0.99, "1000 T nm": 12.0}, "PBEsol": {"100 T nm": 0.95, "1000 T nm": 13.0}, "LAK": {"100 T nm": 1.0, "1000 T nm": 12.0}, "HSE06": {"100 T nm": 1.0, "1000 T nm": 12.0}, "r²SCAN with spin–orbit coupling": {"100 T nm": 0.55, "1000 T nm": 10.0}}, "in_r²SCAN_at_100_T_nm": {"field along x": {"current along x": 1.2, "current along y": 3.0, "current along z": 2.6}, "field along y": {"current along x": 2.9, "current along y": 1.3, "current along z": 2.6}, "field along z": {"current along x": 1.9, "current along y": 1.9, "current along z": 0.42}}}, "Fermi_surface": {"r²SCAN": {"rho_lambda_1e-16_ohm_m2": {"along a": 15.3, "along c": 9.41, "mean": 12.7}, "mean_speed_1e5_m_s": 5.99, "ballistic_conductance_1e15_S_m2": {"(0001)": 0.662, "(10-10)": 0.483, "(11-20)": 0.492, "(10-11)": 0.65}}, "PBEsol": {"rho_lambda_1e-16_ohm_m2": {"along a": 15.0, "along c": 9.47, "mean": 12.5}, "mean_speed_1e5_m_s": 5.66, "ballistic_conductance_1e15_S_m2": {"(0001)": 0.662, "(10-10)": 0.494, "(11-20)": 0.502, "(10-11)": 0.654}}, "LAK": {"rho_lambda_1e-16_ohm_m2": {"along a": 15.6, "along c": 9.46, "mean": 12.8}, "mean_speed_1e5_m_s": 6.06, "ballistic_conductance_1e15_S_m2": {"(0001)": 0.658, "(10-10)": 0.475, "(11-20)": 0.485, "(10-11)": 0.643}}, "HSE06": {"rho_lambda_1e-16_ohm_m2": {"along a": 15.4, "along c": 9.15, "mean": 12.5}, "mean_speed_1e5_m_s": 7.22, "ballistic_conductance_1e15_S_m2": {"(0001)": 0.677, "(10-10)": 0.481, "(11-20)": 0.492, "(10-11)": 0.658}}, "r²SCAN with spin–orbit coupling": {"rho_lambda_1e-16_ohm_m2": {"along a": 17.6, "along c": 11.6, "mean": 15.0}, "mean_speed_1e5_m_s": 5.3, "ballistic_conductance_1e15_S_m2": {"(0001)": 0.545, "(10-10)": 0.419, "(11-20)": 0.427, "(10-11)": 0.544}}}, "at_0_K": {"Hall_coefficient_1e-10_m3_C": {"r²SCAN": {"equal_mean_free_paths": {"field along a": -2.85, "field along c": -0.947, "mean": -2.21}, "equal_relaxation_times": {"field along a": 0.364, "field along c": 2.19, "mean": 0.975}}}, "largest_change_of_a_component_with_finer_meshes_and_sheets_in_r²SCAN": {"equal_mean_free_paths": {"1e-10_m3_C": 0.003, "percent_of_the_largest_component": 0.1}, "equal_relaxation_times": {"1e-10_m3_C": 0.005, "percent_of_the_largest_component": 0.2}}}, "copper_calculated_likewise": {"Hall_coefficient_at_295_K_1e-10_m3_C": {"with_the_phonons'_scattering": {"r²SCAN": -0.399, "PBEsol": -0.389, "RPBE": -0.477}, "equal_mean_free_paths": {"r²SCAN": -0.357, "PBEsol": -0.358, "LAK": -0.35, "HSE06": -0.375}, "equal_relaxation_times": {"r²SCAN": -0.452, "PBEsol": -0.453, "LAK": -0.444, "HSE06": -0.472}}, "transverse_magnetoresistance_at_100_T_nm_percent": {"r²SCAN": 0.027, "PBEsol": 0.027, "LAK": 0.027, "HSE06": 0.028}}, "structure_in_r²SCAN": {"conventional_cell": {"lengths_A": [5.4514, 5.4514, 4.3566], "angles_deg": [90.0, 90.0, 120.0]}, "primitive_vectors_A": [[5.4514, 0.0, 0.0], [-2.7257, 4.7211, 0.0], [0.0, 0.0, 4.3566]], "fractional_sites": [["Sr", 0.0, 0.0, 0.0], ["Pt", 0.3333, 0.6667, 0.0], ["Pt", 0.6667, 0.3333, 0.0], ["Pt", 0.5, 0.0, 0.5], ["Pt", 0.0, 0.5, 0.5], ["Pt", 0.5, 0.5, 0.5]]}, "notes_on_the_results": {"doubts": ["In HSE06 the program warned of a possible lower state, with a gap or unpaired spins, though true metals can get that warning too. None was searched for.", "The mean Hall coefficient's sign depends on the scattering: r²SCAN's for equal paths is the opposite of that for equal times, and so may be wrong.", "In r²SCAN its bands' parts of the mean Hall coefficient for equal paths nearly cancel, so unequal scattering could change even its sign."]}, "run_times": ["r²SCAN relaxation of the crystal, with a search for lower electronic states, in our DFT code (6 atoms): 178 s on 32 vCPUs (Intel Xeon).", "r²SCAN Fermi sheets at 295 K, with their orbits in a magnetic field, in our DFT code, in which at least one calculation stopped for want of memory: 48 s on 16 vCPUs (Intel Xeon).", "r²SCAN Fermi sheets at 295 K, with their orbits in a magnetic field, in our DFT code (6 atoms): 66 s on 16 vCPUs (AMD EPYC).", "r²SCAN Fermi sheets at 0 K, with their orbits in a magnetic field, in our DFT code, 2 runs (6 atoms): 19 to 80 s each on 16 vCPUs (AMD EPYC, Intel Xeon).", "PBEsol Fermi sheets at 295 K, with their orbits in a magnetic field, in our DFT code, in which at least one calculation stopped for want of memory: 28 s on 16 vCPUs (Intel Xeon).", "PBEsol Fermi sheets at 295 K, with their orbits in a magnetic field, in our DFT code (6 atoms): 84 s on 16 vCPUs (Intel Xeon).", "LAK Fermi sheets at 295 K, with their orbits in a magnetic field, in our DFT code, in which at least one calculation stopped for want of memory: 25 s on 16 vCPUs (AMD EPYC).", "LAK Fermi sheets at 295 K, with their orbits in a magnetic field, in our DFT code (6 atoms): 106 s on 16 vCPUs (Intel Xeon).", "HSE06 Fermi sheets at 295 K, with their orbits in a magnetic field, in our DFT code, in which at least one calculation stopped for want of memory: 39 s on 16 vCPUs (AMD EPYC).", "HSE06 Fermi sheets at 295 K, with their orbits in a magnetic field, in our DFT code (6 atoms): 37 s on 16 vCPUs (AMD EPYC).", "r²SCAN with spin–orbit coupling Fermi sheets at 295 K, with their orbits in a magnetic field, in our DFT code, in which at least one calculation stopped for want of memory: 58 s on 16 vCPUs (AMD EPYC).", "r²SCAN with spin–orbit coupling Fermi sheets at 295 K, with their orbits in a magnetic field, in our DFT code (6 atoms): 43 s on 16 vCPUs (Intel Xeon).", "r²SCAN Fermi sheets at 295 K, for the sum over their triangles, in our DFT code (6 atoms): 309 s on 16 vCPUs (AMD EPYC 9755).", "PBEsol Fermi sheets at 295 K, for the sum over their triangles, in our DFT code, 2 runs (6 atoms): 174 to 268 s each on 16 vCPUs (AMD EPYC).", "LAK Fermi sheets at 295 K, for the sum over their triangles, in our DFT code (6 atoms): 80 s on 16 vCPUs (Intel Xeon).", "HSE06 Fermi sheets at 295 K, for the sum over their triangles, in our DFT code (6 atoms): 76 s on 16 vCPUs (AMD EPYC).", "r²SCAN with spin–orbit coupling Fermi sheets at 295 K, for the sum over their triangles, in our DFT code, 2 runs (6 atoms): 61 to 275 s each on 16 vCPUs (AMD EPYC)."]}